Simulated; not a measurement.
{"formula": "Ba2RhTaO6", "space_group": "Fm-3m", "property": "band gap under pressure", "method": {"name": "r²SCAN, from cells of slightly less and more volume with the shape and atoms relaxed, at 0 K", "program": "dft", "known_error": "In our tests of r²SCAN on nine mostly stiff crystals without moments, the gap's dE/d ln V was on average 1.0 eV from the measured one and its dE/dP 7 meV per GPa, though a soft crystal's error per GPa can be many times that."}, "notes": ["The slopes leave out spin–orbit coupling, which can change them.", "The remaining notes are on the crystal's structure and ground state.", "In our tests on compounds of Rh, Ir, Pd, Pt or Au with oxygen or a halogen, the gap in r²SCAN was typically 30 to 50% narrower than HSE06's, which may itself be too wide."], "caution": "The crystal's structure or ground state is in some doubt; see the notes after the results.", "values": {"gap_slope_with_pressure_meV_per_GPa": 23.1, "gap_slope_with_log_volume_eV": -4.13, "least_direct_gap_slope_with_log_volume_eV": -4.15, "hydrostatic_bulk_modulus_GPa": 178}, "structure": {"cell": {"a": 8.101}, "sites": [["Ba", "8c", 0.25, 0.25, 0.25], ["Rh", "4a", 0, 0, 0], ["Ta", "4b", 0.5, 0.5, 0.5], ["O", "24e", 0.2546, 0, 0]], "relaxed_in": "r²SCAN", "starting_structure": "a calculated one from the Alexandria database"}, "ground_state": {"method": "r²SCAN", "program": "dft", "energy_above_hull_meV_per_atom": 17, "band_gap_eV": 1.53, "band_gap_with_spin_orbit_eV": 1.48, "magnetic_order": "none"}, "notes_on_the_results": {"notes": ["With 2% less and more volume (steps of 0.02 in ln V), and the shape and atoms relaxed, the pressure changes by +3.74 and −3.39 GPa, which is a bulk modulus of 178 GPa.", "The r²SCAN gap changes by +83 meV when squeezed and by −82 meV when stretched, so dE/d ln V is −4.13 eV and dE/dP is 23.1 meV per GPa.", "The least direct gap changes by +84 meV when squeezed and by −82 meV when stretched, so its dE/d ln V is −4.15 eV and its dE/dP is 23.3 meV per GPa.", "The remaining notes are on the crystal's structure and ground state.", "The crystal lies 17 meV per atom above another structure of this formula, one built by analogy with a form of Ba₂CrTaO₆, in space group P6_3/mmc."]}, "run_times": {"this_property": ["r²SCAN relaxation in a fixed cell, 3 runs (10 atoms, 7×7×7 k-mesh): from 11 s (1 step) to 21 s (3 steps) on 4 vCPUs (Intel Xeon), summing to 48 s.", "r²SCAN single point with band energies, 3 runs (10 atoms, 4×4×4 k-mesh, bands at 23 k-points): 10 s each on 4 vCPUs (Intel Xeon), summing to 30 s.", "Together these used 5.2 vCPU-minutes."]}}